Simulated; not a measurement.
{"formula": "CuN4O10", "space_group": "P2_1/m", "property": "band gap and magnetic moments under pressure", "method": {"name": "r²SCAN+rVV10, from cells of slightly less and more volume with the shape and atoms relaxed, at 0 K", "program": "dft", "known_error": "In our tests of r²SCAN on nine mostly stiff crystals without moments, the gap's dE/d ln V was on average 1.0 eV from the measured one and its dE/dP 7 meV per GPa, though a soft crystal's error per GPa can be many times that, and those tests say nothing of a magnet's slopes."}, "notes": ["Its molecules, chains or layers are only weakly bound to one another, so the modulus, and any slope per GPa, is rough.", "The remaining notes are on the crystal's structure and ground state.", "r²SCAN binds monovalent Cu in oxides too weakly against divalent Cu and the metal, by about 0.1 eV for each Cu atom in our test against measurement. So it makes Cu₂O unstable against CuO and Cu, though the real one is stable.", "Without a U, the gap in r²SCAN+rVV10 of a compound with moments on an open d shell can be several times too narrow.", "r²SCAN+rVV10 can choose the wrong magnetic order, or give one to a crystal that really has none."], "caution": "Some of these results are doubtful; see the notes after them.", "structure": {"cell": {"a": 4.627, "b": 10.982, "c": 6.886, "beta": 99.91}, "sites": [["Cu", "2a", 0, 0, 0], ["N", "2e", 0.1392, 0.25, 0.0649], ["N", "2e", 0.6593, 0.25, 0.4282], ["N", "4f", 0.4892, 0.5604, 0.2854], ["O", "2e", 0.265, 0.25, 0.9241], ["O", "2e", 0.882, 0.25, 0.5104], ["O", "4f", 0.0686, 0.1531, 0.1467], ["O", "4f", 0.2234, 0.5915, 0.2174], ["O", "4f", 0.3881, 0.5196, 0.7941], ["O", "4f", 0.3866, 0.1145, 0.5645]], "relaxed_in": "r²SCAN+rVV10", "starting_structure": "a calculated one from the Open Quantum Materials Database"}, "values": {"gap_slope_with_pressure_meV_per_GPa": null, "gap_slope_with_log_volume_eV": null, "least_direct_gap_slope_with_log_volume_eV": -0.29, "log_moment_slope_with_log_volume": 0.03, "hydrostatic_bulk_modulus_GPa": 24.4}, "ground_state": {"method": "r²SCAN+rVV10", "program": "dft", "energy_above_hull_meV_per_atom": 16, "band_gap_eV": 1.66, "magnetic_order": "antiferromagnetic"}, "notes_on_the_results": {"notes": ["With 2% less and more volume (steps of 0.02 in ln V), and the shape and atoms relaxed, in the same magnetic order, the pressure changes by +0.53 and −0.44 GPa, which is a bulk modulus of 24.4 GPa. Each 1% of volume changes a by 0.44%, b by 0.10% and c by 0.44%, and the angles too.", "The r²SCAN+rVV10 gap changes by −9 meV when squeezed and by −1 meV when stretched. Those make no single slope. The squeezed side alone gives a dE/d ln V of 0.43 eV and the stretched side −0.07, and neither counts as a result.", "The least direct gap changes by +6 meV when squeezed and by −6 meV when stretched, so its dE/d ln V is −0.29 eV and its dE/dP is 11.8 meV per GPa.", "The integral of the spin density's size, which is 0.07 μB per atom, changes by −0.06% when squeezed and by +0.07% when stretched, so d ln m/d ln V is 0.03.", "A slope of under 1 eV in the volume is within the method's error, so even its sign is unsure."]}, "run_times": {"this_property": ["r²SCAN+rVV10 relaxation in a fixed cell, 9 runs (30 atoms, 120 k-points, spin-polarised): from 37 s (4 steps) to 4.1 min (7 steps) on 16 vCPUs, summing to 17 min.", "r²SCAN+rVV10 single point with band energies, 3 runs (30 atoms, 120 k-points, spin-polarised): from 19 s (bands at 46 k-points) to 69 s (bands at 47 k-points) on 16 vCPUs, summing to 2.2 min.", "Together these used 5.2 vCPU-hours."]}}